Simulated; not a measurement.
{"formula": "LaYAl", "space_group": "I4mm", "property": "Bader charges", "method": {"name": "r²SCAN, with Bader's analysis of the density", "program": "our DFT code", "known_error": "In our tests on over 100 crystals, our DFT code's and VASP's mean charges of an element differed by 0.01 e in the median, and by about 0.3 e at most, in perchlorates, where our DFT code's match a calculation with all the electrons."}, "notes": ["A Bader charge is not an oxidation state: in a salt it's usually smaller, and in an alloy it also counts how the atoms share the space.", "Our own script averages the atoms' charges, and gives any maximum of the density on a bond between two like atoms of a non-metal or metalloid to those atoms.", "Electrons between the atoms, as in an electride, count as an atom's unless the density has a maximum there."], "structure": {"cell": {"a": 3.517, "c": 14.229}, "sites": [["La", "2a", 0, 0, 0], ["Y", "2a", 0, 0, 0.2851], ["Al", "2a", 0, 0, 0.6512]], "relaxed_in": "r²SCAN", "starting_structure": "a calculated one from the Alexandria database"}, "values": {"mean_charges_e": {"La": 0.61, "Y": 0.84, "Al": -1.45}, "mean_basin_volumes_Å3": {"La": 30.7, "Y": 25.5, "Al": 31.8}}, "ground_state": {"method": "r²SCAN", "program": "our DFT code", "energy_above_hull_meV_per_atom": 95, "magnetic_order": "none"}, "run_times": {"this_property": ["Our DFT code, r²SCAN single point with Bader charges (3 atoms, 2,352 k-points): 25 s on 4 vCPUs (Intel Xeon)."]}}